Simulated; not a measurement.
{"formula": "Bi2(SeO3)2(SeO4)", "space_group": "C2/c", "property": "relaxed structure and formation energy", "method": {"name": "r²SCAN", "program": "dft", "known_error": "On oxides and halides in our tests, it missed measured formation enthalpies by 0.07 eV per atom and volumes by 1% on average. Its competing phases and elements may have used one too. Put on one zero, their energies agreed within 0.13 meV per atom in nine of ten, but about one magnetic run in fifty ended in another state."}, "notes": ["A learned potential took the relaxation's first steps, and DFT finished it. No distortion of lower symmetry was looked for, except any that an order of spins or orbitals brings, so the crystal may be unstable against one.", "The values with spin–orbit coupling rest on a further run, with no atom moved. All the others leave it out. In our tests on four compounds of Pb, formation energies lay 0.12 eV per atom below measured enthalpies on average without the coupling, and 0.03 below with it.", "The hull is built from a list of measured and predicted phases of these elements, in the same method. Most of those were relaxed by a learned potential and then loosely by DFT, which in a few left the potential's cell as it was.", "Without spin–orbit coupling, which lowers free atoms of Tl, Pb, Bi and Po, the cohesive energy is too high.", "A label such as Se1 counts that element's sites, in the structure's order.", "The formation energy is relative to rhombohedral Bi, trigonal Se and O₂ molecules.", "Our list of phases has no other structure of this formula, so none was compared.", "With spin–orbit coupling a gap in r²SCAN is usually too narrow, so it needn't be nearer the real one than the gap without."], "caution": "Some of these results are doubtful; see the notes after them.", "structure": {"cell": {"a": 15.994, "b": 7.568, "c": 8.089, "beta": 112.99}, "sites": [["Bi", "8f", 0.18, 0.1536, 0.1505], ["Se", "4e", 0, 0.8911, 0.25], ["Se", "8f", 0.1261, 0.4271, 0.4675], ["O", "8f", 0.0196, 0.2282, 0.9318], ["O", "8f", 0.0927, 0.0121, 0.305], ["O", "8f", 0.1294, 0.3747, 0.2654], ["O", "8f", 0.1914, 0.2711, 0.6112], ["O", "8f", 0.2053, 0.3995, 0.0185]], "relaxed_in": "r²SCAN", "before_relaxation": {"source": "a measured one from the Crystallography Open Database", "space_group": "C2/c", "cell": {"a": 15.878, "b": 7.438, "c": 8.044, "beta": 112.89}, "sites": [["Bi", "8f", 0.1808, 0.1518, 0.1545], ["Se", "4e", 0, 0.8872, 0.25], ["Se", "8f", 0.125, 0.4245, 0.4698], ["O", "8f", 0.0187, 0.2322, 0.9309], ["O", "8f", 0.0935, 0.0094, 0.3085], ["O", "8f", 0.1269, 0.3729, 0.2663], ["O", "8f", 0.1884, 0.2641, 0.6118], ["O", "8f", 0.205, 0.4021, 0.0221]]}}, "values": {"formation_energy_eV_per_atom": -1.01, "energy_above_hull_meV_per_atom": 0, "cohesive_energy_eV_per_atom": 3.71, "band_gap_eV": 4.06, "gap_is_direct": false, "least_direct_gap_eV": 4.14, "density_g_per_cm3": 6.0, "volume_Å3_per_atom": 15.02, "magnetic_order": "none", "formation_energy_with_spin_orbit_eV_per_atom": -0.939, "band_gap_with_spin_orbit_eV": 3.65, "least_direct_gap_with_spin_orbit_eV": 3.71, "dimensions_of_bonding": 3, "is_polar": false, "nearest_neighbours_Å": {"Se–O": 1.65, "Bi–O": 2.21}, "neighbours": {"Bi": "7 O at 2.21 to 2.88 Å [2 more O at 3.22 to 3.24 Å]", "Se1": "4 O at 1.65 Å [SeO₄ tetrahedron, angles 103 to 114°]", "Se2": "3 O (2 at 1.70 and 1 at 1.76 Å) [SeO₃ trigonal pyramid]", "O1 and O4": "1 Se at 1.65 to 1.70 Å and 1 Bi at 2.28 to 2.55 Å (Se–O–Bi 107 to 121°)", "O2 and O5": "1 Se at 1.65 to 1.76 Å and 2 Bi (1 at 2.26 to 2.45 and 1 at 2.71 to 2.88 Å)", "O3": "1 Se at 1.70 Å and 1 Bi at 2.21 Å (Se–O–Bi 137°)"}, "lowest_mixture_of_other_formulas": [{"formula": "Bi2(SeO3)3", "space_group": "P2_1/c", "share_of_atoms": 0.467, "formation_energy_eV_per_atom": -1.053, "structure_is_from": "the Materials Project"}, {"formula": "Bi2O(SeO4)2", "space_group": "P-1", "share_of_atoms": 0.433, "formation_energy_eV_per_atom": -0.986, "structure_is_by_analogy": true}, {"formula": "SeO2", "space_group": "P4_2/mbc", "share_of_atoms": 0.1, "formation_energy_eV_per_atom": -0.705, "structure_is_from": "the Materials Project"}], "energy_above_that_mixture_meV_per_atom": -21}, "measured": ["Measured at 173 K: a = 15.878 Å, b = 7.438 Å, c = 8.044 Å and β = 112.89° (Lee et al., Inorganic Chemistry, 2013; COD 4334387). The relaxed volume is 3.0% larger. In the measured cell, the relaxed fractional coordinates put every atom within 0.08 Å of its measured place.", "Measured: volume 14.59 Å³/atom (173 K, diffraction)."], "notes_on_the_results": {"notes": ["Through its 7 O, Bi shares edges with 1 Bi and 1 Se, and corners with 2 Bi and 5 Se. Through its 4 O, Se1 shares edges with 2 Bi, and corners with 2 Bi. Through its 3 O, Se2 shares corners with 4 Bi.", "The relaxed crystal is itself among the listed phases, one from the Materials Project, and the Materials Project or the COD lists a sample in its space group.", "No moments survive from a start with parallel spins.", "The band gap is indirect, from a point near k = (0.32, 0, 0.33) to the zone-boundary point k = (1, 0, 0). The least direct gap lies at the zone-boundary point k = (1, 0, 0). Here k is in the reciprocal axes of the conventional cell.", "Its band edges weren't searched for again with spin–orbit coupling, so its gap with that may be too wide.", "Without spin–orbit coupling, a wide gap in r²SCAN of an oxide of Bi is typically within about 10% of the measured edge of absorption."]}, "run_times": {"relaxation_and_ground_state": ["r²SCAN single point, 3 runs (30 atoms): from 15 s (16 k-points) to 78 s (96 k-points) on 4 vCPUs (Intel Xeon), summing to 2.3 min.", "r²SCAN relaxation (30 atoms, 3×3×3 k-mesh, 7 steps): 16 s on 16 vCPUs (AMD EPYC).", "r²SCAN single point with band energies (30 atoms, 3×3×3 k-mesh, bands at 65 k-points): 28 s on 16 vCPUs (Intel Xeon).", "r²SCAN single point with band energies (30 atoms, 3×3×3 k-mesh, bands at 17 k-points): 45 s on 4 vCPUs (Intel Xeon Platinum 8175M).", "r²SCAN+SOC single point with band energies (30 atoms, 16 k-points, bands at 12 k-points): 45 s on 16 vCPUs (AMD EPYC).", "Together these used 36 vCPU-minutes."]}}